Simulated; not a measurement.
{"formula": "C13H13AgN4O3S", "space_group": "P-1", "property": "effective masses", "method": {"name": "r²SCAN+rVV10 without spin–orbit coupling or phonons, as the bare bands' conductivity masses, averaged over each edge's carriers at 300 K", "program": "The DFT code and BoltzTraP2 26.3.1"}, "notes": ["A carrier's mass is the harmonic mean over directions.", "The distance to the next band is the least at one k-point, among the states within 0.1 eV of the edge.", "A density-of-states mass gives the effective density of states at 300 K, and can lie under the conductivity mass where a band isn't parabolic.", "Values are capped at 50 mₑ. A heavier mass is only rough, and the interpolation's noise can make it far too light.", "Coordinates of k are in the reciprocal axes of the conventional cell.", "The remaining notes are on the crystal's structure and ground state.", "r²SCAN+rVV10 puts Cu's and Ag's filled d levels too high, so such a compound's gap is typically 0.6 to 1.1 eV too narrow, and can close."], "caution": "Some of these results are doubtful; see the notes after them.", "structure": {"cell": {"a": 7.561, "b": 9.616, "c": 9.992, "alpha": 100.94, "beta": 90.21, "gamma": 104.96}, "sites": [["Ag", "2i", 0.1649, 0.0363, 0.4192], ["C", "2i", 0.0067, 0.2512, 0.1043], ["C", "2i", 0.0199, 0.1562, 0.192], ["C", "2i", 0.1183, 0.3948, 0.135], ["C", "2i", 0.1194, 0.7985, 0.0155], ["C", "2i", 0.1769, 0.7397, 0.4898], ["C", "2i", 0.2098, 0.6461, 0.5709], ["C", "2i", 0.2351, 0.4384, 0.2514], ["C", "2i", 0.2385, 0.3379, 0.3333], ["C", "2i", 0.3276, 0.7034, 0.6858], ["C", "2i", 0.3748, 0.9403, 0.6274], ["C", "2i", 0.4046, 0.2988, 0.881], ["C", "2i", 0.4155, 0.8533, 0.7142], ["C", "2i", 0.4567, 0.0862, 0.1683], ["O", "2i", 0.1235, 0.1453, 0.7207], ["O", "2i", 0.1618, 0.4094, 0.787], ["O", "2i", 0.3674, 0.3139, 0.6267], ["N", "2i", 0.1329, 0.1985, 0.3034], ["N", "2i", 0.2369, 0.9247, 0.0328], ["N", "2i", 0.2561, 0.8852, 0.5195], ["N", "2i", 0.3478, 0.9561, 0.1507], ["H", "2i", 0.0623, 0.9567, 0.8285], ["H", "2i", 0.0835, 0.7002, 0.3997], ["H", "2i", 0.1132, 0.4695, 0.0673], ["H", "2i", 0.1105, 0.7274, 0.0899], ["H", "2i", 0.1433, 0.5298, 0.5464], ["H", "2i", 0.323, 0.2724, 0.9667], ["H", "2i", 0.3248, 0.5484, 0.2804], ["H", "2i", 0.3261, 0.3665, 0.4259], ["H", "2i", 0.3495, 0.6314, 0.752], ["H", "2i", 0.437, 0.0575, 0.6465], ["H", "2i", 0.4508, 0.1567, 0.0957], ["H", "2i", 0.484, 0.2192, 0.8505], ["H", "2i", 0.4953, 0.4094, 0.9079], ["S", "2i", 0.2522, 0.2923, 0.7426]], "relaxed_in": "r²SCAN+rVV10", "starting_structure": "a measured one from the Crystallography Open Database"}, "values": {"electron_mass_mₑ": 6.4, "electron_masses_by_direction_mₑ": {"at 14° from [111]": 2.8, "at 11° from [1−10]": 15, "at 7° from [11−1]": 24}, "electron_density_of_states_mass_mₑ": 6.9, "effective_density_of_conduction_states_at_300_K_per_cm3": 4.5e+20, "conduction_bottom_at": "zone-boundary point k = (0.5, 0, −0.5)", "distance_to_the_next_conduction_band_eV": 0.0, "hole_mass_mₑ": 23, "hole_masses_by_direction_mₑ": {"at 13° from [10−1]": 10, "at 25° from a": 42, "at 6° from the normal to the ac plane": "over 50"}, "hole_density_of_states_mass_mₑ": 11, "effective_density_of_valence_states_at_300_K_per_cm3": 9e+20, "valence_top_at": "zone-boundary point k = (0.5, 0, 0)", "distance_to_the_next_valence_band_eV": 0.14}, "ground_state": {"method": "r²SCAN+rVV10", "program": "dft", "energy_above_hull_meV_per_atom": 281, "magnetic_order": "none"}, "notes_on_the_results": {"notes": ["Holes, whose edge lies at the zone-boundary point k = (0.5, 0, 0): 10.0 mₑ at 13° from [10−1], 42.3 at 25° from a and 150 at 6° from the normal to the ac plane, with a harmonic mean of 23.0. Their density-of-states mass, with all bands and valleys, is 10.9 mₑ. At the edge's own wavevector, the next band lies 0.26 eV lower. Among the states within 0.1 eV of the edge, that vertical distance falls to about 0.14 eV."], "on_the_method": {"known_error": "We have no test on bands as narrow as its electrons' and holes', whose masses depend strongly on the functional, and whose real carriers often hop as small polarons."}}, "run_times": {"this_property": ["r²SCAN+rVV10 single point with band energies, 5 runs (70 atoms, 18 k-points): from 16 s (bands at 20 k-points) to 87 s (bands at 320 k-points) on 16 vCPUs (AMD EPYC), summing to 4.3 min.", "BoltzTraP2, band interpolation and Boltzmann transport (70 atoms, 4 bands, 334 irreducible k-points): 4 s on 4 vCPUs (AMD EPYC).", "Together these used 69 vCPU-minutes."]}}